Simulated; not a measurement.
{"formula": "Ti4CrAu3", "space_group": "P4/mmm", "property": "electric field gradients and quadrupole couplings", "method": {"name": "r²SCAN", "program": "dft", "known_error": "These runs use the DFT code's usual PAW data, as the ground state did."}, "notes": ["The gradients are for atoms at rest. Vzz is the tensor's principal value of largest size. A coupling is the size of eQVzz/h, for the isotope's tabulated quadrupole moment Q (Stone, IAEA, INDC(NDS)-0833, 2021). A site's number counts its element's sites in the structure's order.", "Spin–orbit coupling is left out, which can move the gradients at and beside Au. In our tests it moved some heavy elements' by next to nothing, and Bi's in Bi₂Se₃ by over half.", "The gradients are those of the magnetic state, whose order, uneven filling of the orbitals or slight distortion can give a site a gradient or an asymmetry that the structure's symmetry forbids. Where it makes a site's atoms differ, the largest is given. An NQR line leaves out the hyperfine field of that order, which would split it.", "The remaining notes are on the crystal's structure and ground state.", "r²SCAN puts the magnetic metals Cr, Fe and Co too low in energy beside many of their compounds, so one that has been made can seem unstable, most of all where that element is among its competing phases.", "r²SCAN can give a metal moments that are too large, or that the real one lacks, and can choose the wrong order."], "caution": "Some of these results are doubtful; see the notes after them.", "values": {"sites": {"Ti1": {"Vzz_1e21_V_per_m2": 1.08, "asymmetry": 0.0, "isotope": "49Ti", "quadrupole_coupling_size_MHz": 6.44, "highest_NQR_line_MHz": 1.38}, "Ti2": {"Vzz_1e21_V_per_m2": 2.5, "asymmetry": 0.0, "isotope": "49Ti", "quadrupole_coupling_size_MHz": 14.9, "highest_NQR_line_MHz": 3.2}, "Cr": {"Vzz_1e21_V_per_m2": 4.49, "asymmetry": 0.0, "isotope": "53Cr", "quadrupole_coupling_size_MHz": 16.3, "highest_NQR_line_MHz": 8.15}, "Au1": {"Vzz_1e21_V_per_m2": -22.2, "asymmetry": 0.0, "Vzz_axis": "along c", "isotope": "197Au", "quadrupole_coupling_size_MHz": 294, "highest_NQR_line_MHz": 147}, "Au2": {"Vzz_1e21_V_per_m2": -15.9, "asymmetry": 0.0, "Vzz_axis": "along c", "isotope": "197Au", "quadrupole_coupling_size_MHz": 211, "highest_NQR_line_MHz": 105}}}, "structure": {"cell": {"a": 3.025, "c": 14.266}, "sites": [["Ti", "2g", 0, 0, 0.1054], ["Ti", "2g", 0, 0, 0.3678], ["Cr", "1c", 0.5, 0.5, 0], ["Au", "1d", 0.5, 0.5, 0.5], ["Au", "2h", 0.5, 0.5, 0.2312]], "relaxed_in": "r²SCAN", "starting_structure": "a calculated one from the Alexandria database"}, "ground_state": {"method": "r²SCAN", "program": "dft", "energy_above_hull_meV_per_atom": 67, "magnetic_order": "antiferromagnetic", "kind_of_order_is_decided_in_this_method": false}, "notes_on_the_results": {"notes": ["By Löwdin's projections in the DFT code, Au1's d orbitals hold 9.57 electrons, and dxy + dx²−y² − (dxz + dyz)/2 − dz² is +0.04, with z along the axis of Vzz; Au2's d orbitals hold 9.58 electrons, and dxy + dx²−y² − (dxz + dyz)/2 − dz² is +0.03, with z along the axis of Vzz. These counts move charge from anions to cations, so they compare only between sites with like neighbours, and to about 0.03 electron. A positive imbalance makes Vzz more positive, but uneven p orbitals, which aren't counted, often outweigh it.", "The gradient at Au1 and Au2 is less sure than the known error says. Those of linear gold(I) were 11 to 38% too small, and those of square-planar gold(III) up to 1.9 mm/s off, most of all where the measured one is near zero.", "At Ti1, Ti2 and Cr, a coarser mesh of k-points may change the gradient by up to a quarter, or by 0.04 × 10²¹ V/m² where it is small.", "The remaining notes are on the crystal's structure and ground state.", "The magnetic order is undecided, since the lowest states are too close to rank with confidence."]}, "run_times": {"this_property": ["r²SCAN single point with electric field gradients (16 atoms, 900 k-points, spin-polarised): 5.4 min on 16 vCPUs (Intel Xeon).", "r²SCAN single point with electric field gradients on a coarser k-mesh as a check (16 atoms, 338 k-points, spin-polarised): 7.8 min on 4 vCPUs (Intel Xeon).", "r²SCAN single point (16 atoms, 338 k-points, spin-polarised): 47 s on 16 vCPUs (AMD EPYC).", "Together these used 2.2 vCPU-hours."]}}